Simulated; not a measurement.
{"material": "amorphous Si₆₀La₂₁B₁₉ oxide", "nominal_atomic_percent": {"B": 6.79, "La": 7.5, "O": 64.29, "Si": 21.43}, "how_its_cells_were_made": "The learned potential PET-MAD-S 1.6 cooled 6 melts of about 98 atoms (starting temperature 3900 to 4400 K) at 110 to 120 K/ps, with its pressure corrected to DFT's, to 45% of their starting temperature, and then to 300 K in a few ps. VASP, in r²SCAN+rVV10 without spin, then relaxed each glass's atoms and volume at 0 K. Springs kept the hot anions from pairing. So fast a quench leaves more disorder than a real glass has, and the composition may really crystallise or unmix.", "cell": "Number 3 of 6. One cell's values scatter about the glass's.", "atoms_in_the_cell": {"B": 7, "La": 7, "O": 63, "Si": 21}, "structure": {"method": "A learned potential's quench, last relaxed in r²SCAN+rVV10 by our DFT code.", "cubic_cell_side_angstrom": 11.244, "positions_angstrom": {"B": [[2.09, 1.75, 9.32], [3.42, 6.08, 3.92], [4.29, 0.47, 3.4], [9.59, 2.09, 4.14], [10.2, 0.22, 8.86], [0.77, 3.32, 7.67], [2.96, 3.52, 4.39]], "La": [[9.38, 8.25, 7.59], [2.45, 1.54, 1.02], [10.2, 8.35, 1.72], [6.37, 2.92, 1.88], [7.46, 4.73, 5.51], [1.51, 9.78, 9.72], [8.44, 4.3, 9.98]], "O": [[3.56, 6.49, 9.25], [1.69, 3.37, 0.04], [5.55, 1.99, 6.81], [7.54, 0.83, 8.14], [9.11, 1.15, 3.28], [7.46, 6.77, 6.99], [0.78, 7.11, 8.74], [7.33, 10.89, 10.54], [0.35, 2.81, 6.47], [1.94, 3.07, 3.54], [7.23, 4.94, 0.6], [3.6, 2.65, 5.19], [0.1, 7.38, 3.8], [10.27, 3.77, 10.99], [1.68, 2.7, 8.42], [4.46, 8.77, 1.93], [3.0, 9.76, 8.05], [9.63, 6.41, 9.54], [9.68, 0.67, 10.05], [7.37, 4.88, 3.14], [6.14, 6.75, 9.36], [1.3, 0.82, 9.88], [2.62, 10.31, 0.61], [6.03, 2.51, 9.38], [10.21, 1.18, 7.86], [4.66, 3.15, 0.25], [4.32, 6.29, 2.93], [0.66, 5.81, 11.03], [0.01, 0.41, 5.46], [0.27, 4.58, 8.02], [10.43, 3.02, 3.68], [1.85, 8.64, 2.46], [5.1, 5.74, 7.16], [3.43, 1.71, 9.73], [0.58, 4.98, 4.54], [4.51, 1.4, 2.44], [5.22, 8.35, 7.45], [4.9, 0.51, 4.63], [3.33, 4.83, 4.41], [2.47, 5.54, 7.18], [7.72, 9.41, 8.41], [9.09, 6.53, 1.73], [0.36, 4.55, 1.96], [10.63, 10.2, 8.64], [9.33, 5.96, 5.02], [11.11, 8.25, 10.87], [9.26, 2.07, 5.49], [0.2, 6.74, 6.36], [9.28, 10.86, 1.17], [4.48, 8.75, 9.97], [10.61, 10.27, 3.29], [0.26, 1.08, 1.85], [7.66, 3.48, 7.62], [8.0, 1.91, 0.52], [1.25, 9.39, 4.94], [6.62, 7.19, 2.03], [5.43, 10.74, 8.64], [4.64, 6.66, 0.39], [9.91, 9.31, 5.65], [4.06, 4.02, 8.86], [6.17, 2.91, 4.43], [2.69, 7.12, 4.47], [3.33, 10.73, 3.15]], "Si": [[6.07, 6.99, 7.71], [4.54, 2.9, 9.92], [11.08, 6.82, 10.1], [5.02, 7.26, 1.84], [10.2, 0.35, 2.34], [3.79, 5.39, 8.09], [0.51, 3.87, 3.38], [0.42, 4.28, 0.34], [0.97, 5.97, 7.58], [10.87, 6.22, 4.91], [11.02, 10.14, 4.92], [5.11, 2.02, 5.25], [1.56, 8.15, 3.98], [7.02, 10.74, 8.93], [10.57, 1.56, 6.37], [7.63, 5.87, 1.88], [4.74, 7.17, 10.13], [4.49, 9.44, 8.44], [3.09, 9.63, 1.97], [8.54, 0.53, 11.18], [6.71, 2.2, 7.92]]}}, "density": {"method": "The volume that VASP's r²SCAN+rVV10 gave after the learned potential's quench.", "known_error": "It was 4% from the measured density (root mean square) in 45 oxide glasses and dense films.", "g_per_cm3": 3.09}, "thermal_conductivity": {"method": "Calculated by the harmonic theory of Allen and Feldman, in r²SCAN+rVV10 without spin, by our plane-wave PAW DFT code. That relaxed the cell's atoms again at its volume, to 0.003 eV/Å, and found its force constants by perturbation theory, at 500 eV and Γ. They were interpolated to 4×4×4 wavevectors, with the long-ranged forces of the Born charges. A mode's diffusivity sums its couplings to the others by the heat flux, and we gave that sum's delta function a Gaussian's standard deviation of 1.5 meV, which is four spacings of the lower half of the modes. The modes have Bose–Einstein statistics, and the structure is frozen at every temperature. Anharmonicity, the long free paths of sound waves, any electrons' heat and a film's interfaces are left out.", "known_error": "It usually reads low, and it failed its check on films. For about 55 bulk oxide glasses at room temperature, it gave a median 0.8 of the measured value, and 0.65 to 1.1 for eight in ten. About a quarter of those were measured as diffusivities, which we multiplied by our own heat capacities. For 19 oxide and nitride films the median was 0.8 too, but that range was 0.5 to 1.6, and it predicted the changes between one laboratory's films no better than assuming none. In–Zn and In–Ga–Zn oxides read 0.45 to 0.75, and no oxide of Hf or Zr could be checked. Other temperatures are nearly unchecked, and the cold values can be much lower still, as Si₃N₄'s was at 100 K.", "cautions": ["Some of these results are doubtful; see the notes after them."], "at_300_k_w_per_m_k": 0.617, "along_x_y_and_z_at_300_k_w_per_m_k": [0.511, 0.61, 0.729], "by_temperature_w_per_m_k": {"100 K": 0.346, "150 K": 0.449, "200 K": 0.521, "250 K": 0.575, "300 K": 0.617, "400 K": 0.676, "500 K": 0.714, "600 K": 0.739}, "notes_on_the_results": {"cautions": ["In this cell, some interpolated modes away from Γ are imaginary, and are left out."]}}, "dielectric_response": {"method": "Perturbation theory in r²SCAN+rVV10 by our DFT code, on a shifted 2×2×2 mesh, with the ions' part from the harmonic modes at Γ. One soft mode can dominate that part in a cell.", "known_error": "These weren't themselves checked against measurements. In 356 oxide cells both constants were a median 2% above those of a method in VASP, whose static constant erred by about 25% against measured oxides. That one was 1.6 to 1.8 times too high for five of nine films with much La or Zr, and only 0.4 to 0.6 of the four highest measured constants, those of Nb₂O₅, SrTa₂O₆, LaLuO₃ and a bismuth borate.", "electronic_dielectric_constant": 2.54, "static_dielectric_constant": 13.6, "mean_born_charges_e": {"B": 2.34, "La": 3.86, "O": -1.77, "Si": 3.23}}, "run_times": ["r²SCAN+rVV10 relaxation, perturbation theory with a field and Allen–Feldman sums in our DFT code (98 atoms): 433 s on 16 vCPUs (AMD EPYC)."]}